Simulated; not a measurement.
{"material": "amorphous Ge₁₇Si₁₄Se₅₇Te₁₂", "nominal_atomic_percent": {"Ge": 17.0, "Se": 57.0, "Si": 14.0, "Te": 12.0}, "how_its_cells_were_made": "A learned potential (a NEP) cooled 6 melts of about 100 atoms (starting temperature 1200 K) at 0.7 K/ps, under 0.3 GPa, and another, PET-MAD, annealed them. VASP, in r²SCAN+rVV10 without spin, then relaxed each glass's atoms and volume at 0 K. The melts were cooled under a load, which was chosen to bring six trial glasses near their measured densities. So fast a quench leaves more disorder than a real glass has, and the composition may really crystallise or unmix.", "cell": "Number 5 of 6. One cell's values scatter about the glass's.", "atoms_in_the_cell": {"Ge": 17, "Se": 57, "Si": 14, "Te": 12}, "structure": {"method": "A learned potential's quench, last relaxed in r²SCAN+rVV10 by our DFT code.", "cubic_cell_side_angstrom": 14.943, "positions_angstrom": {"Ge": [[3.72, 9.22, 4.11], [0.73, 8.15, 1.82], [4.93, 12.9, 10.44], [8.62, 13.57, 3.95], [3.43, 14.74, 13.21], [2.27, 11.1, 12.24], [9.57, 14.43, 13.65], [2.56, 6.52, 9.48], [14.61, 4.62, 1.87], [7.65, 6.25, 1.78], [12.51, 7.56, 3.53], [13.88, 7.22, 14.54], [10.28, 2.63, 11.79], [10.76, 11.61, 11.47], [13.59, 13.52, 5.38], [5.02, 12.7, 4.99], [1.91, 14.72, 4.64]], "Se": [[7.65, 1.84, 7.41], [8.23, 4.16, 0.83], [5.34, 5.15, 7.37], [0.87, 7.8, 10.49], [9.5, 9.65, 10.83], [9.92, 9.23, 7.13], [13.65, 14.27, 7.63], [12.67, 5.53, 0.64], [11.75, 11.1, 13.55], [2.11, 9.93, 2.5], [8.12, 0.92, 3.68], [3.33, 7.06, 5.02], [12.83, 3.5, 3.16], [9.21, 8.99, 3.92], [1.3, 6.88, 14.8], [5.59, 6.52, 0.59], [12.62, 0.17, 3.93], [13.3, 9.46, 5.33], [6.59, 8.64, 6.51], [7.23, 5.91, 4.09], [9.53, 13.71, 6.16], [2.29, 0.45, 6.88], [3.72, 8.36, 8.5], [9.7, 13.69, 11.41], [7.33, 7.08, 10.08], [5.69, 9.14, 2.81], [12.9, 7.34, 12.39], [2.08, 12.91, 13.8], [6.93, 3.57, 10.24], [0.32, 1.59, 9.71], [12.02, 11.73, 9.46], [12.64, 8.17, 8.9], [9.56, 5.14, 8.06], [10.82, 1.85, 9.59], [6.9, 11.95, 3.75], [13.28, 4.93, 9.58], [2.94, 11.65, 10.05], [0.01, 6.71, 3.58], [4.7, 3.06, 1.92], [13.79, 9.26, 0.88], [5.58, 14.1, 6.82], [1.13, 1.53, 3.22], [0.79, 4.42, 11.96], [3.93, 14.23, 3.52], [10.81, 2.36, 6.05], [1.79, 4.7, 8.16], [2.17, 1.59, 14.18], [3.68, 10.91, 5.8], [5.24, 14.88, 14.77], [4.04, 5.54, 11.05], [14.32, 2.84, 6.31], [9.99, 5.02, 11.88], [0.66, 12.7, 4.51], [0.0, 10.47, 12.23], [12.05, 6.22, 5.65], [5.23, 3.46, 13.42], [6.13, 12.27, 12.4]], "Si": [[0.18, 1.06, 7.48], [9.64, 2.88, 7.93], [7.1, 8.16, 4.36], [0.35, 3.87, 9.75], [5.97, 4.3, 0.43], [8.58, 5.16, 10.12], [9.01, 1.01, 5.79], [11.92, 8.15, 6.74], [4.29, 2.0, 14.91], [5.78, 5.45, 9.62], [14.41, 6.13, 11.18], [4.76, 7.28, 6.81], [14.05, 1.94, 4.21], [10.99, 9.73, 9.1]], "Te": [[6.71, 12.64, 8.56], [10.25, 12.53, 2.17], [8.28, 12.82, 0.27], [8.23, 1.61, 13.03], [11.82, 11.62, 5.43], [5.99, 9.77, 11.98], [11.74, 0.26, 14.89], [4.18, 0.42, 10.82], [12.55, 1.9, 12.84], [3.68, 9.21, 13.32], [13.83, 12.55, 13.38], [9.08, 8.4, 1.44]]}}, "density": {"method": "The volume that VASP's r²SCAN+rVV10 gave after the learned potential's quench.", "known_error": "It was about 4% under the measured density in 32 chalcogenide glasses and films.", "g_per_cm3": 3.81}, "thermal_conductivity": {"method": "Calculated by the harmonic theory of Allen and Feldman, in r²SCAN+rVV10 without spin, by our plane-wave PAW DFT code. That relaxed the cell's atoms again at its volume, to 0.003 eV/Å, and found its force constants by perturbation theory, at 300 eV and Γ. They were interpolated to 4×4×4 wavevectors, with the long-ranged forces of the Born charges. A mode's diffusivity sums its couplings to the others by the heat flux, and we gave that sum's delta function a Gaussian's standard deviation of 0.43 meV, which is four spacings of the lower half of the modes. The modes have Bose–Einstein statistics, and the structure is frozen at every temperature. Anharmonicity, the long free paths of sound waves, any electrons' heat and a film's interfaces are left out.", "known_error": "It usually reads low, and it failed its check on changes. For about 35 chalcogenide glasses and films at room temperature, it gave a median of about 0.75 of the measured value, and 0.6 to 1.15 for eight in ten. Most bulk selenides read about 0.7, as did Ge₂Sb₂Te₅, the best-measured film, while one laboratory's films and two Te-rich glasses mostly read high. It followed the changes among bulk Ge–Ga–Se glasses, but among like tellurides it did worse than assuming none. Other temperatures are unchecked, and many such glasses soften or crystallise below 600 K.", "at_300_k_w_per_m_k": 0.109, "along_x_y_and_z_at_300_k_w_per_m_k": [0.0953, 0.12, 0.113], "by_temperature_w_per_m_k": {"100 K": 0.0981, "150 K": 0.104, "200 K": 0.107, "250 K": 0.108, "300 K": 0.109, "400 K": 0.11, "500 K": 0.111, "600 K": 0.111}}, "dielectric_response": {"method": "Perturbation theory in r²SCAN+rVV10 by our DFT code, on one shifted k-point, with the ions' part from the harmonic modes at Γ. One soft mode can dominate that part in a cell.", "known_error": "These weren't checked against measurements, and defect levels in a quenched cell's gap can inflate them. In 99 chalcogenide cells the electronic constant was a median 6% above that of a method in VASP, and the static one 9%.", "electronic_dielectric_constant": 5.49, "static_dielectric_constant": 7.33, "mean_born_charges_e": {"Ge": 2.22, "Se": -1.21, "Si": 2.3, "Te": -0.08}}, "run_times": ["r²SCAN+rVV10 relaxation, perturbation theory with a field and Allen–Feldman sums in our DFT code (100 atoms): 1,109 s on 16 vCPUs (AMD EPYC)."]}